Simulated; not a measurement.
{"formula": "HgP2", "space_group": "R3m", "property": "piezoelectric response", "method": {"name": "r²SCAN+rVV10, from the Berry phases and stresses of strained cells, the Born charges and the vibrations at Γ, at 0 K, with the response to a field in r²SCAN", "program": "dft", "known_error": "In our tests of r²SCAN on three crystals like wurtzite, d₃₃ was 2 to 20% from the measured one, and a soft crystal's coefficients, or those whose electrons' and atoms' parts largely cancel, can be much further off."}, "notes": ["The coefficients are the independent ones of one domain, in Voigt's notation, with x along a and y in the plane of a and b. e is for a held strain, and d for a free crystal. Both change sign in the inverted crystal.", "The values leave out spin–orbit coupling.", "The remaining notes are on the crystal's structure and ground state.", "Without spin–orbit coupling, a narrow gap in r²SCAN+rVV10 of a compound of Sb, Te, Hg or Tl can be too wide as well as too narrow."], "caution": "Some of these results are doubtful; see the notes after them.", "structure": {"cell": {"a": 3.263, "c": 22.164}, "sites": [["Hg", "3a", 0, 0, 0], ["P", "3a", 0, 0, 0.1975], ["P", "3a", 0, 0, 0.4753]], "relaxed_in": "r²SCAN+rVV10", "starting_structure": "a calculated one from the Alexandria database"}, "values": {"largest_longitudinal_e_C_per_m2": 0.22, "largest_longitudinal_d_pC_per_N": null, "largest_shear_d_pC_per_N": null, "size_of_hydrostatic_d_pC_per_N": 2.2, "largest_longitudinal_g_mV_m_per_N": null, "largest_thickness_coupling_k2_percent": 0.5, "largest_shear_thickness_coupling_k2_percent": null, "largest_clamped_film_e31f_C_per_m2": null, "largest_harvesting_figure_GPa": null, "e_C_per_m2": {"e15": -0.15, "e22": 0.12, "e31": -0.04, "e33": -0.07}, "d_pC_per_N": null, "elastic_constants_GPa": {"C11": 121, "C12": 22.8, "C13": 9.5, "C33": 35.2, "C44": 3.9, "C14": 0.4}}, "ground_state": {"method": "r²SCAN+rVV10", "program": "dft", "energy_above_hull_meV_per_atom": 41, "magnetic_order": "none"}, "notes_on_the_results": {"notes": ["Strain coefficients, for a free crystal, as calculated but too unsure to count: d₁₅ = −38.7, d₂₂ = 1.1, d₃₁ = −0.1 and d₃₃ = −1.9 pC/N.", "The longitudinal e is largest in size along (x, y, z) = (0.00, −0.88, 0.48), at −0.22 C/m². Of that, −0.03 comes from the electrons with the atoms held, and −0.19 from the atoms' shifts, to which the vibration at 25 cm⁻¹ (76% P and 24% Hg, by kinetic energy) gives −0.16.", "A plate's most nearly longitudinal thickness vibration has a coupling k² of up to 0.5%, with the plate's normal along (x, y, z) = (0.00, −0.48, 0.88). Along it, the static permittivity with the cell held is 13.4, and the stiffness against stretching is 34 GPa. A shear thickness vibration's k² is too unsure to count as a result, since a small error in the forces would change it by more than a quarter.", "A clamped film's transverse coefficient e₃₁,f is too unsure to count as a result, since a small error in the forces would change it by more than a quarter.", "The strain coefficients d are too unsure to count one by one, since together they would change by more than a quarter with C₁₁, C₂₂, … C₆₆ each 1 GPa stiffer and the vibrations stiffer by their likely error. Most of that change comes from the elastic constants. So stiffened, the largest longitudinal d would be 10.4 pC/N, a plate's largest voltage coefficient g would be 69.0 mV m/N and the largest shear coefficient would be 25.1 pC/N. The hydrostatic coefficient, which is the polarisation that an equal pressure on all sides gives, is less sensitive, and is 2.2 pC/N in size. For a field along the polar axis, in whichever sense gives the larger result, the least of the three principal strain coefficients is 0.1 pC/N. That is no further from zero than its error of 0.8 pC/N, so its sign isn't settled.", "Those oversensitive figures came out as follows: the shear k² 3.1%, e₃₁,f 0.23 C/m², e₃₁,f²/ε 0.3 GPa, the largest longitudinal d 15.9 pC/N, a plate's largest g 102.3 mV m/N and the largest shear coefficient 38.7 pC/N.", "A run warned that its k-mesh is coarse for the Berry phase, since the states at two neighbouring points overlap by only 0.62. So e and the figures that follow from it may be off, by an amount that we haven't tested.", "The remaining notes are on the crystal's structure and ground state.", "Another structure of this formula, one built by analogy with a form of CdP₂, in space group Pna2_1, lies 37 meV per atom below the crystal."]}, "run_times": {"this_property": ["r²SCAN+rVV10 finite-difference Γ-point phonons with their ground state (3 atoms, 432 k-points): 14 s on 16 vCPUs (AMD EPYC).", "r²SCAN DFPT permittivity and Born charges with their ground state (3 atoms, 432 k-points, 4,000-point k-mesh for the density and further k-points of its own for the field's response): 1.9 min on 4 vCPUs (AMD EPYC).", "r²SCAN+rVV10 single point with Berry-phase polarisation (3 atoms, 14×14×14 k-mesh): 15 s on 4 vCPUs (AMD EPYC).", "r²SCAN+rVV10 single point with Berry-phase polarisation, 4 runs (3 atoms, 14×14×14 k-mesh): 10 to 13 s each on 16 vCPUs (AMD EPYC), summing to 44 s.", "Together these used 24 vCPU-minutes."]}}